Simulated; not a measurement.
{"formula": "Li5TaO5", "space_group": "C2/m", "property": "Seebeck coefficient against doping and temperature", "of": {"carriers": "electrons"}, "method": {"name": "Boltzmann equation at a constant relaxation time, on r²SCAN's bands with spin–orbit coupling", "program": "The DFT code and BoltzTraP2 26.3.1"}, "notes": ["BoltzTraP2 interpolated the bands from 603 k-points that symmetry leaves distinct, and misses further points near the edges by about 1 meV.", "Each mass is that of one parabolic band with as many electrons and the same conductivity or Seebeck coefficient.", "While one sign of carrier conducts, the coefficient depends on how the relaxation time changes with energy, and not on its length. The second set of values has scattering in proportion to the density of states, which in doped crystals missed measurements by more, nearly always falling short, and sometimes had the wrong sign.", "Doping only moves the Fermi level in the static crystal's bands, which is crude at 10²¹ per cm³. Phonon drag and polarons are left out, and whether the crystal can be so doped or so heated isn't calculated.", "The remaining notes are on the crystal's structure and ground state.", "In a wide-gap oxide of Ti, V, Nb, Ta, Mo or W, the gap in r²SCAN is typically 0 to 15% below the measured edge of absorption, by our tests."], "caution": "Some of these results are doubtful; see the notes after them.", "structure": {"cell": {"a": 9.709, "b": 3.993, "c": 5.794, "beta": 108.64}, "sites": [["Li", "2a", 0, 0, 0], ["Li", "4i", 0.2856, 0, 0.1535], ["Li", "4i", 0.3081, 0, 0.6393], ["Ta", "2c", 0, 0, 0.5], ["O", "2d", 0, 0.5, 0.5], ["O", "4i", 0.1459, 0, 0.3265], ["O", "4i", 0.1569, 0, 0.8177]], "relaxed_in": "r²SCAN", "starting_structure": "a calculated one from the Materials Project"}, "values": {"net_doping_per_cm3": [1e+18, 1e+19, 1e+20, 1e+21], "seebeck_coefficient_microvolt_per_K": {"300 K": [-658, -460, -266, -90], "600 K": [-731, -533, -335, -143], "900 K": [-772, -573, -375, -181]}, "seebeck_coefficient_with_scattering_by_density_of_states_microvolt_per_K": {"300 K": [-600, -403, -219, -83], "600 K": [-704, -506, -311, -130], "900 K": [-748, -550, -353, -161]}, "seebeck_coefficient_by_axis_microvolt_per_K": {"best conducting": {"300 K": [-667, -469, -274, -96], "600 K": [-739, -541, -343, -150], "900 K": [-779, -580, -382, -187]}, "second": {"300 K": [-623, -425, -230, -51], "600 K": [-683, -485, -286, -90], "900 K": [-718, -519, -321, -125]}, "third": {"300 K": [-672, -474, -282, -89], "600 K": [-728, -530, -331, -128], "900 K": [-765, -567, -368, -173]}}, "conductivity_over_relaxation_time_1e18_per_ohm_m_s": {"300 K": [0.021, 0.21, 2.1, 18], "600 K": [0.019, 0.19, 1.9, 17], "900 K": [0.017, 0.17, 1.7, 16]}, "conductivity_over_relaxation_time_by_axis_1e18_per_ohm_m_s": {"best conducting": {"300 K": [0.049, 0.49, 4.9, 46], "600 K": [0.046, 0.46, 4.6, 45], "900 K": [0.045, 0.45, 4.5, 44]}, "second": {"300 K": [0.012, 0.12, 1.2, 7.2], "600 K": [0.0079, 0.079, 0.76, 5.5], "900 K": [0.0058, 0.058, 0.56, 4.4]}, "third": {"300 K": [0.0017, 0.017, 0.17, 1.8], "600 K": [0.0016, 0.016, 0.16, 1.5], "900 K": [0.0014, 0.014, 0.14, 1.3]}}, "fermi_level_above_the_conduction_band_bottom_eV": {"300 K": [-0.13, -0.07, -0.01, 0.09], "600 K": [-0.32, -0.2, -0.08, 0.08], "900 K": [-0.52, -0.35, -0.16, 0.05]}, "conductivity_mass_in_electron_masses": {"300 K": [1.3, 1.3, 1.4, 1.5], "600 K": [1.5, 1.5, 1.5, 1.6], "900 K": [1.6, 1.6, 1.6, 1.7]}, "seebeck_mass_in_electron_masses": {"300 K": [3.6, 3.6, 3.6, 3.2], "600 K": [3.1, 3.1, 3.1, 2.9], "900 K": [2.9, 2.9, 2.9, 2.7]}, "highest_power_factor_over_relaxation_time_1e10_W_per_m_K2_s": {"300 K": 19, "600 K": 37, "900 K": 54}, "doping_at_that_power_factor_per_cm3": {"300 K": 4e+20, "600 K": 7e+20, "900 K": 1e+21}, "seebeck_coefficient_at_that_power_factor_microvolt_per_K": {"300 K": -162, "600 K": -171, "900 K": -181}, "gap_of_these_bands_eV": 4.27}, "ground_state": {"method": "r²SCAN", "program": "dft", "energy_above_hull_meV_per_atom": 4, "magnetic_order": "none"}, "notes_on_the_results": {"notes": ["The bands have a gap of 4.27 eV, against a gap of 4.32 eV without spin–orbit coupling.", "Within 0.3 eV of their bottom, the conduction bands have minima at Γ (one valley), at the zone-boundary point k = (1, 0, −0.5) (one valley, 0.01 eV higher) and at the zone-boundary point k = (1, 0, −0.5) (one valley, 0.28 eV higher). Here k is in the reciprocal axes of the conventional cell. Valleys with a barrier of under 15 meV between them count as one.", "The values without an axis are for grains of all orientations side by side. In so low a symmetry the axes are the conductivity's principal ones, which are found anew at each doping and temperature. It can conduct under 5% as well along the third as it does at best, so the coefficient there is of little use.", "The highest power factor is sought among the dopings of 10¹⁷ to 10²¹ per cm³ that give the coefficient the carriers' own sign, and leave the Fermi level within 0.5 eV of the gap. At 900 K it is still rising at one of those limits.", "The remaining notes are on the crystal's structure and ground state.", "Learned potentials relaxed some other structures of this formula and put them higher, and DFT didn't calculate them, so one may still be lower."], "on_the_method": {"known_error": "In our only tests with gaps over 1 eV in r²SCAN, on three oxides and TiCoSb, whose gaps reach 2.2 eV, it fell short of all 14 measured coefficients, typically by a third."}}, "run_times": {"this_property": ["r²SCAN+SOC single point with band energies, 3 runs (11 atoms, 100 k-points): from 10 s (bands at 109 k-points) to 19 s (bands at 293 k-points) on 16 vCPUs (AMD EPYC), summing to 45 s.", "BoltzTraP2, band interpolation and Boltzmann transport (11 atoms, 9 bands, 603 irreducible k-points): 10 s on 4 vCPUs (AMD EPYC).", "BoltzTraP2, band interpolation and search for valleys (11 atoms, 9 bands, 603 irreducible k-points): 9 s on 4 vCPUs (AMD EPYC).", "Together these used 13 vCPU-minutes."]}}